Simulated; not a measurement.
{"formula": "Ce2MgGe2", "space_group": "P4/mbm", "property": "a calculation that gave no result", "of": {"calculation": "the analysis of the shells"}, "method": {"name": "the analysis of the shells, for the crystal as relaxed in r²SCAN", "program": "dft"}, "notes": ["The remaining notes are on the crystal's structure and ground state.", "r²SCAN leaves the 4f electron of trivalent Ce at the Fermi level, which can make an insulator a metal. A partly filled 4f shell has several states in r²SCAN, and a calculation can end in one that is up to 0.1 eV per atom above the lowest.", "r²SCAN can give a metal moments that are too large, or that the real one lacks, and can choose the wrong order."], "caution": "The crystal's structure or ground state is in some doubt; see the notes after the results.", "structure": {"cell": {"a": 7.493, "c": 4.439}, "sites": [["Ce", "4g", 0.1783, 0.6783, 0], ["Mg", "2b", 0, 0, 0.5], ["Ge", "4h", 0.3801, 0.8801, 0.5]], "relaxed_in": "r²SCAN", "starting_structure": "a measured one from the Crystallography Open Database"}, "ground_state": {"method": "r²SCAN", "program": "dft", "energy_above_hull_meV_per_atom": 0, "magnetic_order": "antiferromagnetic", "kind_of_order_is_decided_in_this_method": false}, "notes_on_the_results": {"notes": ["The DFT code has no result, since this run didn't finish.", "The remaining notes are on the crystal's structure and ground state.", "The magnetic order is undecided, since the states that were compared may fill their orbitals differently."]}, "run_times": {"this_calculation": ["r²SCAN single point with density of states, with its SCF unconverged (40 atoms, 75 k-points, 320-point k-mesh for the density of states, spin-polarised): 28 min on 16 vCPUs (AMD EPYC).", "r²SCAN single point with density of states, with its SCF unconverged, 2 runs (40 atoms, 196 k-points, 320-point k-mesh for the density of states, spin-polarised): 36 to 49 min each on 32 vCPUs (AMD EPYC).", "r²SCAN single point with density of states (40 atoms, 75 k-points, 320-point k-mesh for the density of states, spin-polarised): 2.0 h on 32 vCPUs (Intel Xeon).", "r²SCAN single point with density of states, out of memory (40 atoms, 196 k-points, 320-point k-mesh for the density of states, spin-polarised): 3 s on 32 vCPUs (AMD EPYC).", "Together these used 116 vCPU-hours."]}}